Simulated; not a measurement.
{"formula": "NaTlGaI3", "space_group": "P2_1/m", "property": "relaxed structure and formation energy", "method": {"name": "r²SCAN+rVV10", "program": "our DFT code"}, "notes": ["A learned potential took the relaxation's first steps, and DFT finished it. No distortion of lower symmetry was looked for, except any that an order of spins or orbitals brings, so the crystal may be unstable against one.", "The values with spin–orbit coupling rest on a further run, with no atom moved. All the others leave it out. In our tests on six compounds, our DFT code and VASP differed by 0.01 eV per atom on average in the coupling's effect on the formation energy.", "The hull is built from a list of measured and predicted phases of these elements, in the same method. Most of those were relaxed by a learned potential and then loosely by DFT, which in a few left the potential's cell as it was.", "Without spin–orbit coupling, which lowers free atoms of Tl, Pb, Bi and Po, the cohesive energy is too high.", "A label such as I1 counts that element's sites, in the structure's order.", "The formation energy is relative to bcc Na, hcp Tl, α-Ga and solid I₂.", "Our list of phases has no other structure of this formula, so none was compared.", "Without spin–orbit coupling, the gap in r²SCAN+rVV10 of a halide of Tl or Pb is typically about 10% too narrow."], "structure": {"cell": {"a": 8.894, "b": 4.434, "c": 11.444, "beta": 105.25}, "sites": [["Na", "2e", 0.1423, 0.25, 0.1534], ["Tl", "2e", 0.7515, 0.25, 0.2969], ["Ga", "2e", 0.5914, 0.25, 0.5394], ["I", "2e", 0.1224, 0.25, 0.8791], ["I", "2e", 0.1593, 0.25, 0.4345], ["I", "2e", 0.5859, 0.25, 0.7814]], "relaxed_in": "r²SCAN+rVV10", "before_relaxation": {"source": "a calculated one from the Alexandria database", "space_group": "P2_1/m", "cell": {"a": 9.074, "b": 4.552, "c": 11.764, "beta": 104.75}, "sites": [["Na", "2e", 0.1521, 0.25, 0.1535], ["Tl", "2e", 0.7604, 0.25, 0.2924], ["Ga", "2e", 0.5962, 0.25, 0.539], ["I", "2e", 0.1126, 0.25, 0.8774], ["I", "2e", 0.1634, 0.25, 0.4349], ["I", "2e", 0.5801, 0.25, 0.7779]]}}, "values": {"formation_energy_eV_per_atom": -0.813, "energy_above_hull_meV_per_atom": 67, "cohesive_energy_eV_per_atom": 2.63, "band_gap_eV": 1.59, "gap_is_direct": false, "least_direct_gap_eV": 1.62, "density_g_per_cm3": 5.17, "volume_Å3_per_atom": 36.28, "magnetic_order": "none", "formation_energy_with_spin_orbit_eV_per_atom": -0.776, "band_gap_with_spin_orbit_eV": 1.55, "least_direct_gap_with_spin_orbit_eV": 1.57, "dimensions_of_bonding": 3, "is_polar": false, "nearest_neighbours_Å": {"Ga–Ga": 2.76, "Ga–I": 2.78, "Na–I": 3.1, "Tl–I": 3.38}, "neighbours": {"Na": "6 I (1 at 3.10, 3 at 3.18 and 2 at 3.22 Å) [NaI₆ octahedron, angles 86 to 94°]", "Tl": "7 I at 3.38 to 3.70 Å and 1 Ga at 3.44 Å", "Ga": "2 Ga at 2.76 Å, 3 I (1 at 2.78 and 2 at 3.09 Å) and 1 Tl at 3.44 Å [1 more I at 3.71 Å]", "I1": "3 Na (1 at 3.10 and 2 at 3.18 Å) and 2 Tl at 3.38 Å", "I2": "2 Ga at 3.09 Å, 1 Na at 3.18 Å and 3 Tl (1 at 3.55 and 2 at 3.70 Å)", "I3": "1 Ga at 2.78 Å, 2 Na at 3.22 Å and 2 Tl at 3.65 Å"}, "lowest_mixture_of_other_formulas": [{"formula": "TlGaI3", "space_group": "P2_1/c", "share_of_atoms": 0.417, "formation_energy_eV_per_atom": -0.645, "structure_is_from": "Alexandria"}, {"formula": "NaI", "space_group": "Fm-3m", "share_of_atoms": 0.333, "formation_energy_eV_per_atom": -1.472, "structure_is_from": "the Materials Project"}, {"formula": "TlI", "space_group": "Cmcm", "share_of_atoms": 0.167, "formation_energy_eV_per_atom": -0.724, "structure_is_from": "the Materials Project"}, {"formula": "Ga", "share_of_atoms": 0.083}], "energy_above_that_mixture_meV_per_atom": 67}, "notes_on_the_results": {"notes": ["Through its 6 I, Na shares a face with 1 Tl, edges with 4 Na, 1 Tl and 2 Ga, and corners with 8 Tl. Through its 7 I, Tl shares faces with 1 Na and 2 Tl, edges with 1 Na, 2 Tl and 1 Ga, and corners with 8 Na and 6 Ga. Through its 3 I, Ga shares edges with 2 Na and 1 Tl, and corners with 6 Tl and 2 Ga (Ga–I–Ga 92°).", "No moments survive from a start with parallel spins.", "The band gap is indirect, from a point near k = (0.5, 0.05, −0.5) to the zone-boundary point k = (0, 0, 0.5). The least direct gap lies at a point near k = (0.49, 0.08, −0.5). Here k is in the reciprocal axes of the conventional cell."], "on_the_method": {"known_error": "On compounds with a large volume per atom in our tests, it missed measured formation enthalpies by 0.06 eV per atom and volumes by 1.7% on average. Its competing phases and elements may have used any of our builds. Put on one zero, their energies agreed within 0.13 meV per atom in nine of ten, but about one magnetic run in fifty ended in another state."}}, "run_times": {"relaxation_and_ground_state": ["The learned potential PET-MAD, first guess at the structure, which DFT may not use (12 atoms): 12 s on 4 vCPUs (Intel Xeon).", "Our DFT code, r²SCAN+rVV10 single point, 2 runs (12 atoms): 10 s (18 k-points) and 23 s (24 k-points, spin-polarised) on 4 vCPUs (Intel Xeon).", "Our DFT code, r²SCAN+rVV10 relaxation, 2 runs (12 atoms): 16 s (100 k-points, 2 steps) and 21 s (24 k-points, 10 steps) on 16 vCPUs (Intel Xeon).", "Our DFT code, r²SCAN+rVV10 single point with band energies, 3 runs (12 atoms, 24 k-points): from 7 s (bands at 23 k-points) to 21 s (bands at 73 k-points) on 16 vCPUs (Intel Xeon), summing to 38 s.", "Our DFT code, r²SCAN+rVV10 single point with band energies (12 atoms, 24 k-points, bands at 15 k-points): 18 s on 4 vCPUs (Intel Xeon).", "Our DFT code, r²SCAN+rVV10+SOC single point with band energies (12 atoms, 18 k-points, bands at 15 k-points): 13 s on 16 vCPUs (Intel Xeon).", "Together these used 28 vCPU-minutes."]}}